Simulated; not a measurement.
{"formula": "LiVHP2O7", "space_group": "P-1", "property": "altermagnetism and spin splitting", "method": {"name": "r²SCAN+U (U = 1 eV on V)", "program": "dft", "known_error": "Its classing of a given order agreed with a second analysis for all 137 antiferromagnets in our tests, so it is as sure as the calculated order and structure."}, "notes": ["The remaining notes are on the crystal's structure and ground state.", "In our tests on oxides, the gap in r²SCAN with a U missed measured ones by 0.5 eV on average, and was about as often too wide as too narrow.", "r²SCAN+U can choose the wrong magnetic order, or give one to a crystal that really has none."], "structure": {"cell": {"a": 6.385, "b": 6.492, "c": 6.543, "alpha": 69.18, "beta": 86.96, "gamma": 82.57}, "sites": [["Li", "2i", 0.0984, 0.2821, 0.1546], ["V", "2i", 0.3495, 0.403, 0.7203], ["H", "2i", 0.1592, 0.8435, 0.5035], ["P", "2i", 0.1542, 0.7218, 0.2379], ["P", "2i", 0.3968, 0.8602, 0.8216], ["O", "2i", 0.021, 0.381, 0.8248], ["O", "2i", 0.072, 0.8805, 0.3649], ["O", "2i", 0.2429, 0.887, 0.0222], ["O", "2i", 0.2706, 0.7324, 0.7234], ["O", "2i", 0.3266, 0.5493, 0.3664], ["O", "2i", 0.4126, 0.0949, 0.678], ["O", "2i", 0.3999, 0.2737, 0.0703]], "relaxed_in": "r²SCAN+U (U = 1 eV on V)", "starting_structure": "a calculated one from the Materials Project"}, "values": {"is_altermagnet": false, "largest_spin_moment_within_a_sphere_μB": 2.27}, "ground_state": {"method": "r²SCAN+U", "program": "dft", "energy_above_hull_meV_per_atom": 49, "magnetic_order": "antiferromagnetic"}, "notes_on_the_results": {"notes": ["In the calculated order, spins are opposed in all of the V–V pairs at 3.32 Å. The real crystal's pattern can be another.", "It isn't an altermagnet, since an inversion takes one spin's atoms to the other's, which makes the two spins' bands the same at every k-point. None of the orders that were searched is one."]}}